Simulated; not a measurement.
{"formula": "Zr4C3N", "space_group": "Pm-3m", "property": "surface energy and work function", "of": {"face": "(2 1 0)", "terminations": ["Zr2CN, with Zr2C2 at 1.05 Å beneath it as cut", "Zr2C2, with Zr2CN at 1.05 Å beneath it as cut"]}, "method": {"name": "r²SCAN on a slab", "program": "dft", "known_error": "In our r²SCAN tests, work functions were 0.2 eV too low on average and up to 0.7 (37 faces of 16 crystals), and five elements' mean surface energies within 21% of measurement; compounds' are untested."}, "notes": ["The surface stress is rough: in our test on one face of a metal, it went from 0.8 to 1.9 N/m with the mesh and the thickness.", "The cut breaks 40.8 Zr–Zr (3.31 Å), 18.4 Zr–C (2.34 Å) and 6.1 Zr–N (2.34 Å) bonds per nm², for the two new faces together.", "The slab's two sides differ, so its energy and stress are their means, and any pair of numbers is in the order of the terminations.", "The slab is bare and stoichiometric. A learned potential (PET-OMat) chose its cut and starting positions, from which r²SCAN relaxed it, with its middle held. A reconstruction may have been missed, and no other thickness was tried."], "structure": {"cell": {"a": 4.68}, "sites": [["Zr", "1a", 0, 0, 0], ["Zr", "3c", 0, 0.5, 0.5], ["C", "3d", 0.5, 0, 0], ["N", "1b", 0.5, 0.5, 0.5]], "relaxed_in": "r²SCAN", "starting_structure": "a calculated one from the Alexandria database", "slab": {"atoms": 40, "thickness_A": 10.5, "surface_cell": {"a": 4.68, "b": 10.46, "gamma": 90.0}}}, "values": {"mean_surface_energy_J_per_m2": 2.46, "work_function_eV": [2.82, 3.22], "mean_tensile_surface_stress_averaged_over_directions_N_per_m": 1.0, "outer_atoms_move_out_from_slab_middle_A": [{"Zr": -0.13, "C": -0.07, "N": -0.13}, {"Zr": -0.1, "C": -0.06}]}, "ground_state": {"method": "r²SCAN", "program": "dft", "energy_above_hull_meV_per_atom": 0, "magnetic_order": "none"}, "run_times": {"this_property": ["The learned potential PET-OMat, first guess at the structure, which DFT may not use (8 atoms): 7 s on 4 vCPUs (AMD EPYC).", "The learned potential PET-OMat, screening and relaxations of candidate slabs, 3 runs (at most 112 atoms): from 23 s (1 face) to 44 s (7 faces) on 16 vCPUs, summing to 1.7 min.", "r²SCAN relaxation in a fixed cell, 3 runs (cell with vacuum, 5 steps): from 22 s (24 atoms, 64 k-points) to 69 s (40 atoms, 32 k-points) on 16 vCPUs (Intel Xeon), summing to 2.6 min.", "r²SCAN single point, 3 runs (cell with vacuum): from 34 s (24 atoms, 144 k-points) to 1.7 min (40 atoms, 72 k-points) on 16 vCPUs (Intel Xeon), summing to 3.4 min.", "r²SCAN single point, 3 runs (8 atoms): from 26 s (2,016 k-points) to 74 s (2,232 k-points) on 4 vCPUs (Intel Xeon), summing to 2.8 min.", "Together these used 2.2 vCPU-hours.", "These runs were for 3 cuts of its faces together."]}}